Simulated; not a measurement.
{"formula": "Na2MgPuS4", "space_group": "P2/m", "property": "Bader charges", "method": {"name": "r²SCAN, with Bader's analysis of the density", "program": "our DFT code", "known_error": "In our tests on over 100 crystals, our DFT code's and VASP's mean charges of an element differed by 0.01 e in the median, and by about 0.3 e at most, in perchlorates, where our DFT code's match a calculation with all the electrons."}, "notes": ["Sites are numbered by element in the order of the structure's list, and are given only where an element's atoms differ by 0.05 e or more.", "A Bader charge is not an oxidation state: in a salt it's usually smaller, and in an alloy it also counts how the atoms share the space.", "Our own script averages the atoms' charges, and gives any maximum of the density on a bond between two like atoms of a non-metal or metalloid to those atoms.", "The values leave out spin–orbit coupling.", "The remaining notes are on the crystal's structure and ground state.", "A partly filled 5f shell has several states in r²SCAN, and a calculation can end in one that is up to 0.1 eV per atom above the lowest, with another gap and another ranking of the magnetic orders.", "r²SCAN puts the filled 5f levels of plutonium too high and the empty ones too low, so the real gap may be much wider than r²SCAN's.", "r²SCAN can choose the wrong magnetic order, or give one to a crystal that really has none."], "caution": "The crystal's structure or ground state is in some doubt; see the notes after the results.", "structure": {"cell": {"a": 6.615, "b": 3.949, "c": 6.955, "beta": 108.64}, "sites": [["Na", "1a", 0, 0, 0], ["Na", "1e", 0.5, 0.5, 0], ["Mg", "1f", 0, 0.5, 0.5], ["Pu", "1g", 0.5, 0, 0.5], ["S", "2m", 0.238, 0, 0.7197], ["S", "2n", 0.255, 0.5, 0.2747]], "relaxed_in": "r²SCAN", "starting_structure": "a calculated one from the Alexandria database"}, "values": {"mean_charges_e": {"Na": 0.86, "Mg": 1.71, "Pu": 1.97, "S": -1.35}, "charges_of_unlike_sites_e": {"S1": -1.39, "S2": -1.31}, "mean_basin_volumes_Å3": {"Na": 9.2, "Mg": 6.0, "Pu": 18.5, "S": 32.3}}, "ground_state": {"method": "r²SCAN", "program": "our DFT code", "energy_above_hull_meV_per_atom": 20, "magnetic_order": "antiferromagnetic"}, "notes_on_the_results": {"notes": ["The remaining notes are on the crystal's structure and ground state.", "The ground state's moments on plutonium are the spins alone, without the orbital moments that spin–orbit coupling brings. The real moments on plutonium, and their order, may be quite different, or they may vanish."]}, "run_times": {"this_property": ["Our DFT code, r²SCAN single point with Bader charges (16 atoms, 120 k-points, spin-polarised): 49 s on 16 vCPUs (Intel Xeon)."]}}